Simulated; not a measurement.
{"kind": "the pinning of a ferroelectric domain wall by a point defect", "material": "HfO₂", "phase": "the polar orthorhombic phase (Pca2₁), with its long axis a, its polar and spacer layers of oxygen stacked along b, and its polar axis c. Its non-polar parent is taken as the cubic fluorite", "condition": "on its own relaxed lattice", "wall": "180° wall on (010), with the tetragonal pattern reversed and the polar layers in register, which is locally Pbca", "domains": "B is A under the operation (a,b,−c) about a cation's site of the cubic fluorite. The tetragonal pattern is the oxygen columns' alternating shift along a.", "route": "As the wall moves, the threefold oxygens pass through the cations' plane, into the next tetrahedron along c. A layer that is half switched shears towards the monoclinic phase, and isn't counted as a form of this wall.", "defect": "Si in place of Hf, neutral", "site": "at (0, 0, 0) of the non-polar parent's cell", "method": "Plane-wave PAW DFT at 0 K, with no applied field and no zero-point energy, in our DFT code, whose builds are named with the runs below. The main method is r²SCAN+rVV10, on whose forces the structures were relaxed. The periodic cell has 336 sites and two walls, and is 35 Å long. Its vectors are held at the clean cell's, midway through a step. The defect repeats every 10.5 Å along the wall, one to 106 Å², and every energy is for that area. One wall was put at 4 places, 5.0 Å apart. At each, the defect began on its own site, wherever the switching had carried that, and its diffusion wasn't searched. Deep in a domain the defect lies 11.3 Å or more from either wall. Each time DFT relaxed it, the learned potential PET-MAD then relaxed 11 shaken copies, and DFT tried the lowest other forms that it found, and those from the wall's other places, if any. PET-MAD also relaxed up to 8 starts each time with one nearby oxygen moved by about 1 Å. DFT tried up to three low forms from those, and any like forms from the other places, short of a hop, which lowered none of the structures. A wall's stated distance leaves out any slide or lean of under a fifth of a step. At its lowest place, the host's moves and any empty site count from a clean cell whose wall lies only about there, which can shift them by 0.1 Å or more. A climbing elastic band joins each place to the next. It began on the clean wall's path, and on another too where PET-MAD found a lower one from other orders of the moving rows. The values in r²SCAN, PBEsol, LDA and HSE06 are single points on the main method's structures, stretched to each one's own lattice, which tend to agree better than separate relaxations would. Our DFT code's energies are on a shifted 2×2×1 k-mesh, at a cutoff of 540 eV (510 in HSE06). Its search for lower electronic states was on for each of those points, which were closed shells, without spin.", "numerical_checks": "For 55 cases in AlN, GaN and ZnO, a cell of 1.5 or 2 times the area, with longer columns, changed 54 bindings by 0.012 eV on average (7% of their mean size, and 0.15 eV at most, though some under 0.04 eV rose by half or more), and one by 0.22 eV, or 46% (GaN's N vacancy with a charge of +3, which took another form in the wider cell). But the barrier through the defect, less the clean wall's, fell in 46 of the 47 that have one, on average by about 100% of its mean size, and in nine enough to change its sign. For three defects in PbTiO₃, at 2.25 times the area, those two changes were 27% and 87%. For six at HfO₂'s Pbca wall, at twice the area, they were 7% and 104%, and for a charged vacancy the second changed sign. At another of HfO₂'s (010) walls three bindings fell by 8 to 38%, most for a charged vacancy that had held the wall partway through a step. So barriers, and such bindings, hold only for the cell that is named. Other walls of fluorites, and the niobates, hadn't been compared so. In 16 cases VASP's bindings on the same structures differed by 4% on average. Three times as many shaken copies changed none of 15 defects in AlN, HfO₂ and PbTiO₃ by over 1 meV, but shakes can miss a lower form altogether. Only fluorites can have had such starts, and the method says if they did. ", "series": ["The 180° wall on (010), with the tetragonal pattern reversed and the polar layers in register, which is locally Pbca, moving so that the threefold oxygens pass through the cations' plane, into the next tetrahedron along c, in HfO₂, on its own relaxed lattice, with a defect at (0, 0, 0) of the non-polar parent's cell, in a supercell of 336 sites, changing the defect", "The 180° wall on (010), with the tetragonal pattern reversed and the polar layers in register, which is locally Pbca, moving so that the threefold oxygens pass through the cations' plane, into the next tetrahedron along c, in HfO₂, with Si in place of Hf, neutral, at (0, 0, 0) of the non-polar parent's cell, changing the cell's width", "The 180° wall on (010), with the tetragonal pattern reversed and the polar layers in register, which is locally Pbca, moving so that the threefold oxygens pass through the cations' plane, into the next tetrahedron along c, with Si in place of a cation, neutral, at (0, 0, 0) of the non-polar parent's cell, in a supercell of 336 sites, changing the crystal"], "lab_check": "No measured wall energy, barrier or binding energy was found for HfO₂ or ZrO₂, so these values are unchecked. Of the first twelve 180° walls calculated in Hf₀.₅Zr₀.₅O₂, the main method's lowest is the one that is locally Pbca, which is the one that has been imaged (PMC8814215). That is a weak test, since earlier calculations agree. A preprint's line scans find more La at two of HfO₂'s walls than in the domains (arXiv:2603.15041), and our mark, set beforehand, was that La paired with a vacancy binds by over 0.05 eV at more than half of the walls. It does so at four of the six that were calculated, one of them by only 0.07 eV, and the other two give no binding, since the vacancy hops. That too is weak, as it tests only a sign, and our rule for telling a hop was settled after those runs.", "frame": "The wall lies in the xy plane, with the domain A above it and B below, and a step moves it upwards, so that B grows. From the non-polar parent, A's cations are shifted against its anions towards +x, and B's towards −x, and at a 90° wall both towards +z as well. A row is a line of atoms along x.", "meanings": "The binding energy is how far the lowest of the wall's places lies below the defect deep in the domain that it prefers. It's about zero or negative for a defect that repels the wall. The highest climb is the largest rise from any place to a later one as the wall passes, where steps beyond those calculated are taken to have the clean barrier.", "binding_energy_eV": {"r²SCAN+rVV10": 0.007, "r²SCAN": 0.007, "PBEsol": 0.007, "LDA": 0.008, "HSE06": 0.007}, "energy_deep_in_B_less_that_deep_in_A_eV": {"r²SCAN+rVV10": 0.0, "r²SCAN": -0.001, "PBEsol": -0.001, "LDA": 0.0, "HSE06": -0.002}, "clean_wall's_barrier_eV": {"r²SCAN+rVV10": 1.57, "r²SCAN": 1.609, "PBEsol": 1.488, "LDA": 1.542, "HSE06": 1.72}, "barrier_of_the_step_through_the_defect_upwards_and_downwards_eV": {"r²SCAN+rVV10": [1.423, 1.004], "r²SCAN": [1.452, 1.019], "PBEsol": [1.316, 0.947], "LDA": [1.334, 0.987], "HSE06": [1.517, 1.075]}, "highest_climb_to_pass_the_defect_upwards_and_downwards_eV": {"r²SCAN+rVV10": [1.863, 1.87], "r²SCAN": [1.912, 1.92], "PBEsol": [1.731, 1.739], "LDA": [1.757, 1.766], "HSE06": [2.02, 2.029]}, "agreement": "Every method puts the defect's binding energy to the wall within 0.02 of zero. The methods agree on the sign of the barrier of the step through the defect, as the mean of its two directions, less the clean wall's, and span 16% of the largest value. The methods agree on the sign of the highest climb to pass the defect, in the harder direction, less the clean wall's barrier, and span 28% of the largest value.", "as_the_wall_passes": {"states": ["defect deep in A", "wall 8.8 Å below the defect", "top of band 1", "wall 3.8 Å below the defect", "top of band 2", "wall 1.2 Å above the defect", "top of band 3", "wall 6.3 Å above the defect", "defect deep in B"], "energies_eV": {"r²SCAN+rVV10": [0.0, 0.002, 1.637, 0.006, 1.428, 0.425, 1.863, -0.007, 0.0], "r²SCAN": [0.0, 0.002, 1.672, 0.004, 1.456, 0.438, 1.912, -0.008, -0.001], "PBEsol": [0.0, 0.002, 1.545, 0.005, 1.321, 0.373, 1.731, -0.008, -0.001], "LDA": [0.0, 0.002, 1.602, 0.006, 1.34, 0.353, 1.757, -0.008, 0.0], "HSE06": [0.0, 0.002, 1.783, 0.003, 1.52, 0.445, 2.02, -0.009, -0.002]}}, "in_r²SCAN+rVV10": {"clean_wall_energy_mJ_per_m2": -39, "single_domain": {"lattice_Å": {"a": 5.231, "b": 5.018, "c": 5.043}, "change_of_polarisation_as_the_wall_passes_by_Berry_phases_µC_per_cm2": 136.1}, "deep_in_A": {"Si in place of Hf": {"distances_to_the_nearest_counter_ions_Å": [1.69, 1.72, 1.79, 1.82, 1.93, 2.83, 2.96, 3.07], "Bader_charge": 3.27}, "furthest_move_of_a_host_atom": "O, by 0.35 Å"}, "deep_in_B": {"Si in place of Hf": {"distances_to_the_nearest_counter_ions_Å": [1.69, 1.72, 1.79, 1.82, 1.93, 2.83, 2.96, 3.07], "Bader_charge": 3.27}, "furthest_move_of_a_host_atom": "O, by 0.35 Å"}, "at_the_lowest_of_the_wall's_places": {"Si in place of Hf": {"distances_to_the_nearest_counter_ions_Å": [1.69, 1.72, 1.79, 1.82, 1.93, 2.84, 2.95, 3.06], "Bader_charge": 3.27}, "furthest_move_of_a_host_atom": "O, by 0.35 Å"}}, "from_the_last_filled_level_to_the_first_empty_one_on_the_k-mesh_deep_in_A_deep_in_B_and_at_the_lowest_place_eV": {"r²SCAN+rVV10": [4.85, 4.86, 4.89], "HSE06": [5.99, 5.99, 6.03], "with_the_walls_and_no_defect": {"r²SCAN+rVV10": 4.97, "HSE06": 6.1}}, "structure_in_r²SCAN+rVV10": {"about": "The atoms within 3.9 Å of the defect at the lowest of the wall's places, in Å from it.", "atoms": ["Si 0.000 0.000 0.000", "O 1.481 0.373 -0.713", "O -0.868 -0.916 -1.165", "O -0.901 1.455 -0.525", "O 0.624 -1.340 1.058", "O 0.673 1.042 1.475", "O -1.840 1.075 1.883", "O -1.867 -1.782 1.422", "Hf 2.075 2.217 0.331", "O 1.504 -2.239 -1.455", "Hf 1.963 -0.427 2.584", "Hf 2.166 -0.488 -2.453", "Hf -0.396 2.479 -2.324", "Hf -0.369 -2.735 -2.290", "O 0.874 1.091 -3.318", "O 1.443 3.006 -1.399", "Hf -2.949 2.091 0.407", "Hf -0.506 2.481 2.633", "Hf 2.041 -3.064 0.297", "O -3.641 0.391 -0.624", "Hf -2.911 -0.434 -2.297", "O -1.643 0.936 -3.267", "O 3.253 0.985 1.694", "Hf -0.530 -2.702 2.629", "O -1.148 -3.599 -0.652", "O 3.240 -1.634 1.248"]}, "run_times": ["r²SCAN+rVV10 relaxation of the unit cell in our DFT code, with starts or steps proposed by the learned potential PET-MAD, and its Berry phases (12 atoms): 73 s on 8 vCPUs (AMD EPYC).", "r²SCAN+rVV10 relaxations and elastic bands of a clean wall in our DFT code, with starts or steps proposed by the learned potential PET-MAD (84 atoms): 2,595 s on 8 vCPUs (AMD EPYC).", "r²SCAN+rVV10 single points in our DFT code, with a search for lower electronic states (84 atoms): 558 s on 8 vCPUs (AMD EPYC).", "r²SCAN+rVV10 relaxations and elastic bands of the clean wall in the defect's cell, in our DFT code, with starts or steps proposed by the learned potential PET-MAD (336 atoms): 10,434 s on 32 vCPUs (AMD EPYC).", "r²SCAN+rVV10 relaxations of the defect with the wall at one place, in our DFT code, with starts or steps proposed by the learned potential PET-MAD, 6 runs (336 atoms): 469 to 804 s each on 32 vCPUs (AMD EPYC).", "r²SCAN+rVV10 relaxations in our DFT code, where the defect's forms at the wall's places differed, from each other's (336 atoms): 2,746 s on 32 vCPUs (AMD EPYC).", "a search by the learned potential PET-MAD for forms of the defect with one anion moved far, and r²SCAN+rVV10 relaxations in our DFT code of any low ones, 6 runs (336 atoms): 112 to 2,121 s each on 32 vCPUs (AMD EPYC, Intel Xeon).", "r²SCAN+rVV10 elastic bands of one step of the wall, in our DFT code, with starts or steps proposed by the learned potential PET-MAD, 3 runs (336 atoms): 3,951 to 8,895 s each on 32 vCPUs (AMD EPYC).", "r²SCAN+rVV10 single points in our DFT code, with a search for lower electronic states, 2 runs (336 atoms): 2,809 to 7,065 s each on 32 vCPUs (AMD EPYC).", "r²SCAN relaxation of the unit cell in our DFT code, with starts or steps proposed by the learned potential PET-MAD, and its Berry phases (12 atoms): 61 s on 8 vCPUs (AMD EPYC).", "r²SCAN single points in our DFT code, with a search for lower electronic states, 2 runs (336 atoms): 3,114 to 6,782 s each on 32 vCPUs (AMD EPYC).", "PBEsol relaxation of the unit cell in our DFT code, with starts or steps proposed by the learned potential PET-MAD, and its Berry phases (12 atoms): 63 s on 8 vCPUs (AMD EPYC).", "PBEsol single points in our DFT code, with a search for lower electronic states, 2 runs (336 atoms): 504 to 1,646 s each on 32 vCPUs (AMD EPYC).", "LDA relaxation of the unit cell in our DFT code, with starts or steps proposed by the learned potential PET-MAD, and its Berry phases (12 atoms): 55 s on 8 vCPUs (AMD EPYC).", "LDA single points in our DFT code, with a search for lower electronic states, 2 runs (336 atoms): 631 to 1,385 s each on 32 vCPUs (AMD EPYC).", "HSE06 relaxation of the unit cell in our DFT code, with starts or steps proposed by the learned potential PET-MAD (12 atoms): 63 s on 8 vCPUs (AMD EPYC).", "HSE06 single points in our DFT code, with a search for lower electronic states, 2 runs (336 atoms): 404 to 747 s each on one H200."]}